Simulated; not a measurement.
{"material": "amorphous Si₇₆H₁₈C₆ at 2.363 g/cm³", "nominal_atomic_percent": {"C": 6.0, "H": 18.0, "Si": 76.0}, "how_its_cells_were_made": "Learned potentials (NEPs) cooled 6 melts of about 112 atoms (starting temperature 2100 to 2300 K) at 4.7 to 19 K/ps, at the stated density. Of several coolings of each, the amorphous one of lowest energy was annealed by the learned potential PET-MAD. The amorphous ones were 6 from NEP89. VASP, in r²SCAN+rVV10 without spin, then relaxed each glass's atoms at 0 K. Springs hindered gas molecules from forming while it was hot. The density is an input. So fast a quench leaves far more dangling bonds than a real film has, and the composition may really crystallise or unmix.", "caution": "Some of these results are doubtful; see the notes after them.", "remarks": ["Some of these results are doubtful; see the notes after them."], "cell": "Number 4 of 5. One cell's values scatter about the glass's.", "atoms_in_the_cell": {"C": 7, "H": 20, "Si": 85}, "structure": {"method": "A learned potential's quench, last relaxed in r²SCAN+rVV10 by our DFT code.", "cubic_cell_side_angstrom": 12.053, "positions_angstrom": {"C": [[7.05, 0.78, 2.03], [11.62, 9.13, 6.02], [9.31, 0.34, 7.82], [6.29, 10.45, 3.97], [9.32, 9.48, 4.07], [8.45, 0.31, 4.79], [11.6, 11.79, 4.54]], "H": [[7.09, 8.37, 7.06], [11.72, 8.06, 5.81], [4.61, 2.03, 3.06], [10.12, 1.06, 7.96], [9.48, 1.55, 0.78], [6.08, 1.16, 1.73], [5.77, 2.54, 0.07], [8.81, 0.22, 8.78], [10.69, 9.21, 6.61], [7.41, 0.53, 10.65], [7.34, 3.36, 0.77], [7.86, 10.17, 6.26], [7.61, 10.09, 8.18], [10.73, 11.86, 10.25], [9.75, 11.42, 7.56], [0.08, 6.48, 7.95], [6.77, 0.22, 6.91], [8.79, 10.85, 10.26], [7.74, 1.01, 1.22], [9.31, 1.67, 10.34]], "Si": [[0.91, 11.74, 7.93], [10.0, 4.21, 2.09], [12.04, 9.46, 2.25], [0.64, 8.44, 9.25], [0.15, 11.89, 10.12], [8.6, 6.31, 0.52], [5.17, 6.3, 0.36], [6.5, 4.84, 3.74], [7.67, 8.31, 12.02], [2.2, 2.3, 4.66], [10.09, 0.78, 4.03], [6.92, 10.98, 2.23], [11.97, 5.11, 10.59], [4.3, 0.93, 10.06], [10.45, 8.06, 9.71], [3.6, 10.03, 10.57], [7.13, 3.66, 9.03], [3.49, 4.63, 4.03], [4.23, 7.55, 7.42], [3.54, 4.19, 10.99], [6.35, 7.12, 10.46], [9.21, 4.16, 5.83], [0.37, 1.5, 1.65], [8.07, 0.88, 6.55], [6.19, 11.72, 10.51], [8.77, 9.59, 2.2], [0.23, 3.79, 2.03], [4.94, 3.16, 9.45], [4.86, 4.72, 2.11], [5.43, 3.71, 5.61], [1.13, 0.38, 3.65], [5.2, 1.75, 4.41], [5.55, 8.73, 3.65], [0.28, 5.89, 5.08], [2.18, 6.62, 3.85], [5.47, 10.58, 0.42], [11.16, 9.98, 4.4], [10.7, 6.73, 11.61], [3.66, 8.45, 0.26], [5.77, 8.37, 1.34], [4.96, 11.54, 4.81], [3.21, 8.76, 4.08], [3.13, 0.38, 8.09], [10.09, 6.33, 5.92], [9.03, 3.12, 10.23], [1.45, 5.82, 1.73], [6.21, 10.3, 8.64], [6.39, 7.07, 6.82], [7.42, 1.48, 3.72], [2.79, 6.25, 11.91], [1.04, 1.42, 11.52], [11.72, 7.31, 1.55], [3.01, 11.06, 3.59], [8.57, 4.02, 0.26], [0.14, 0.82, 6.03], [4.89, 8.54, 9.36], [0.58, 3.35, 8.19], [0.96, 9.53, 7.21], [2.35, 2.26, 6.96], [9.0, 7.63, 4.34], [3.98, 3.83, 7.46], [0.93, 5.47, 7.22], [4.58, 10.95, 7.01], [2.99, 5.8, 8.05], [3.12, 9.21, 6.37], [0.39, 3.74, 4.3], [1.4, 3.4, 10.44], [7.43, 3.12, 6.81], [10.57, 4.28, 8.94], [10.8, 2.58, 5.36], [9.32, 9.69, 11.01], [3.5, 11.31, 1.35], [4.46, 2.96, 0.66], [9.64, 6.37, 8.26], [10.43, 10.52, 0.91], [3.22, 1.1, 0.06], [1.84, 9.73, 0.96], [8.48, 3.55, 3.71], [7.34, 5.96, 8.67], [6.79, 6.99, 4.55], [1.27, 9.99, 10.79], [10.29, 0.68, 1.68], [1.69, 6.48, 9.87], [7.98, 10.55, 4.83], [9.78, 6.49, 2.51]]}}, "density": {"method": "It's an input.", "g_per_cm3": 2.36}, "pressure": {"method": "The static pressure at that density, in r²SCAN+rVV10 by our DFT code.", "known_error": "It was within 1.5 GPa of VASP's in 19 films. It depends on the quench, and isn't a prediction of a deposited film's stress.", "gpa": 4.6}, "thermal_conductivity": {"method": "Calculated by the harmonic theory of Allen and Feldman, in r²SCAN+rVV10 without spin, by our plane-wave PAW DFT code. That relaxed the cell's atoms again at its volume, to 0.003 eV/Å, and found its force constants by perturbation theory, at 500 eV and the k-point (¼, ¼, ¼). They were interpolated to 4×4×4 wavevectors. The long-ranged forces of the Born charges are left out in this cell, where the filled and empty levels at that k-point, which may be a defect's, lie within 0.5 eV, and the levels there are smeared by 0.05 eV. A mode's diffusivity sums its couplings to the others by the heat flux, and we gave that sum's delta function a Gaussian's standard deviation of 1.2 meV, which is four spacings of the lower half of the modes. The modes have Bose–Einstein statistics, and the structure is frozen at every temperature. Anharmonicity, the long free paths of sound waves, any electrons' heat and a film's interfaces are left out.", "known_error": "It failed its check, and can read far too low. For 17 films of silicon nitride, silicon and carbon at room temperature, it gave a median 0.7 of the measured value, and 0.4 to 1.0 for eight in ten. It told them apart no better than one constant does. Hydrogenated silicon came out at a third of the measured value, and a bulk diamond-like carbon at under a tenth. Three carbon films read 0.8 to 1.5 at room temperature, and 0.4 to 0.9 at 100 K.", "cautions": ["Some of these results are doubtful; see the notes after them."], "at_300_k_w_per_m_k": 0.63, "along_x_y_and_z_at_300_k_w_per_m_k": [0.602, 0.633, 0.654], "by_temperature_w_per_m_k": {"100 K": 0.372, "150 K": 0.489, "200 K": 0.559, "250 K": 0.602, "300 K": 0.63, "400 K": 0.661, "500 K": 0.678, "600 K": 0.687}, "notes_on_the_results": {"cautions": ["In this cell, halving or doubling the Gaussian changes the value at 100 K by 13%."]}}, "notes_on_the_results": {"caution": ["Some or all of this glass's cells have partly unmixed, into domains about as wide as a cell. So the values can depend on the cell's size, and needn't be a uniform glass's."], "remarks": ["One melt gave no relaxation. The relaxation stalled.", "The cells together hold free molecules, which a real film might lose: 2 C2H6, 1 CH4."]}, "run_times": ["r²SCAN+rVV10 relaxation, perturbation theory and Allen–Feldman sums in our DFT code (112 atoms): 1,313 s on 16 vCPUs (AMD EPYC)."]}